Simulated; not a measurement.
{"formula": "Fe4Ni7Ir", "space_group": "P-1", "property": "orbital make-up of the electronic states", "method": {"name": "r²SCAN, with Löwdin's projections of the states", "program": "our DFT code", "known_error": "In our tests on 61 crystals, our DFT code and VASP agreed within 0.05 eV on a centre and 1 point on a share nine times in ten, but another choice of orbitals often changes a share by 10 to 60% of itself, and typically moves a centre by 0.1 eV, or by 0.3 for an early metal's d and 0.7 for a metal's p."}, "notes": ["Our DFT code projects the states on free atoms' orbitals, made orthogonal by Löwdin's method, and our own script averages over energy, so counts and shares are approximate.", "A shell's centre is the mean energy of the middle 80% of its filled states, over all its element's atoms, and its marks are the means around their 10% and 90% points. Its count includes its share of the bonds, so a formally empty shell has one too.", "Energies are from the Fermi level, and states are counted down to −12 eV. A shell may have gaps between its marks, so its centre is a mean and needn't be a level. Weight in a distant band can pull a mark far out, and the centre too.", "Densities of states are of both spins, and are converged to about 5%, except beside narrow peaks and in dips. Those at the Fermi level are averaged over about 0.1 eV, so beside a steep edge they take in its tail.", "The rest of the states lies in shells that aren't named, such as most elements' outer s, or in no orbital, as between the atoms. Most metals' empty p shells aren't projected on, so their neighbours' counts and shares take in part of that weight.", "These states are calculated without spin–orbit coupling, which would split Ir 5d.", "The remaining notes are on the crystal's structure and ground state.", "r²SCAN puts the magnetic metals Cr, Fe and Co too low in energy beside many of their compounds, so one that has been made can seem unstable, most of all where that element is among its competing phases.", "r²SCAN can give a metal moments that are too large, or that the real one lacks, and can choose the wrong order."], "structure": {"cell": {"a": 4.385, "b": 5.051, "c": 6.669, "alpha": 112.35, "beta": 90.57, "gamma": 90.2}, "sites": [["Fe", "2i", 0.1675, 0.5936, 0.6669], ["Fe", "2i", 0.3452, 0.6865, 0.3359], ["Ni", "1a", 0, 0, 0], ["Ni", "2i", 0.1647, 0.0805, 0.6625], ["Ni", "2i", 0.3339, 0.1754, 0.3351], ["Ni", "2i", 0.4941, 0.2445, 0.0025], ["Ir", "1c", 0, 0.5, 0]], "relaxed_in": "r²SCAN", "starting_structure": "a calculated one from the Alexandria database"}, "values": {"filled_shells": {"Fe 3d": {"electrons_per_atom": 6.6, "centre_eV": -3.21, "lower_mark_eV": -5.2, "upper_mark_eV": -1.0}, "Ni 3d": {"electrons_per_atom": 8.8, "centre_eV": -2.29, "lower_mark_eV": -4.3, "upper_mark_eV": -0.8}, "Ir 5d": {"electrons_per_atom": 8.1, "centre_eV": -3.49, "lower_mark_eV": -5.6, "upper_mark_eV": -0.7}}, "states_at_the_fermi_level_per_eV_per_atom": 0.76, "mean_states_per_eV_per_atom_in_ranges_from_the_fermi_level": {"−1.5 to 0 eV": 1.44, "−0.3 to 0 eV": 0.88, "0 to 0.3 eV": 0.68, "0 to 1.5 eV": 0.79}, "shares_at_the_fermi_level_percent": {"Ni 3d": 52, "Fe 3d": 29, "Ir 5d": 6, "the rest": 12}, "states_at_the_fermi_level_per_eV_per_atom_of_its_element": {"Fe 3d": 0.66, "Ni 3d": 0.68, "Ir 5d": 0.59}}, "ground_state": {"method": "r²SCAN", "program": "our DFT code", "energy_above_hull_meV_per_atom": 80, "magnetic_order": "ferromagnetic"}, "notes_on_the_results": {"notes": ["Within 1.5 eV of the Fermi level the density of states, per eV and atom and averaged over about 0.1 eV, is highest (2.60) at −1.40 eV. Within 1.5 eV of the Fermi level it is lowest (0.67) at +0.15 eV."]}, "run_times": {"this_property": ["Our DFT code, r²SCAN single point with density of states (12 atoms, 384 k-points, 2,310-point k-mesh for the density of states, spin-polarised): 4.9 min on 16 vCPUs (AMD EPYC)."]}}